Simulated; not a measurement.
{"formula": "MgVSi2O6", "space_group": "C2/c", "property": "orbital make-up of the electronic states", "method": {"name": "r²SCAN+U (U = 1 eV on V), with Löwdin's projections of the states", "program": "our DFT code", "known_error": "In our tests on eleven compounds of Cr to Ni, VASP's U, which acts on other orbitals than our DFT code's, gave the d states 1 to 9 points more of the valence edge, in one made the lowest empty state another band's, and moved the d states' centre up by up to 0.4 eV and the anion's p down by up to 0.6 in the five where those were compared, while another choice of orbitals often changes a share by 10 to 60% of itself."}, "notes": ["Our DFT code projects the states on free atoms' orbitals, made orthogonal by Löwdin's method, and our own script averages over energy, so counts and shares are approximate.", "A shell's centre is the mean energy of the middle 80% of its filled states, over all its element's atoms, and its marks are the means around their 10% and 90% points. Its count includes its share of the bonds, so a formally empty shell has one too.", "Energies are from the valence-band top, and states are counted down to −12 eV. A shell may have gaps between its marks, so its centre is a mean and needn't be a level. Weight in a distant band can pull a mark far out, and the centre too.", "The U lowers the filled states of the shell that it acts on and raises the empty ones, so these figures depend on its size.", "The shares of the highest filled and the lowest empty state are means over any states that are degenerate with them. Those within 0.3 eV can differ, since a flatter band nearby can outweigh that state.", "The remaining notes are on the crystal's structure and ground state.", "In our tests on oxides, the gap in r²SCAN with a U missed measured ones by 0.5 eV on average, and was about as often too wide as too narrow.", "r²SCAN+U can choose the wrong magnetic order, or give one to a crystal that really has none."], "caution": "Some of these results are doubtful; see the notes after them.", "structure": {"cell": {"a": 10.124, "b": 8.864, "c": 5.326, "beta": 111.87}, "sites": [["Mg", "4e", 0, 0.263, 0.25], ["V", "4e", 0, 0.9098, 0.25], ["Si", "8f", 0.2056, 0.4102, 0.697], ["O", "8f", 0.1184, 0.2569, 0.6509], ["O", "8f", 0.1226, 0.0982, 0.1743], ["O", "8f", 0.1524, 0.5297, 0.8779]], "relaxed_in": "r²SCAN+U (U = 1 eV on V)", "starting_structure": "a calculated one from the Materials Project"}, "values": {"filled_shells": {"V 3d": {"electrons_per_atom": 3.5, "centre_eV": -0.88, "lower_mark_eV": -6.1, "upper_mark_eV": 0.0}, "Si 3p": {"electrons_per_atom": 0.9, "centre_eV": -7.69, "lower_mark_eV": -10.1, "upper_mark_eV": -5.1}, "O 2p": {"electrons_per_atom": 5.2, "centre_eV": -5.95, "lower_mark_eV": -9.1, "upper_mark_eV": -4.0}}, "shares_within_0.3_eV_of_the_valence_band_top_percent": {"V 3d": 90, "O 2p": 8, "Si 3p": 1, "the rest": 1}, "shares_within_0.3_eV_of_the_conduction_band_bottom_percent": {"Si 3p": 3, "O 2p": 2, "V 3d": 1, "the rest": 94}, "shares_of_the_highest_filled_state_percent": {"V 3d": 88, "O 2p": 10, "Si 3p": 1, "the rest": 1}, "shares_of_the_lowest_empty_state_percent": {"Si 3p": 1, "V 3d": 1, "the rest": 97}}, "ground_state": {"method": "r²SCAN+U", "program": "our DFT code", "energy_above_hull_meV_per_atom": 21, "magnetic_order": "antiferromagnetic"}, "notes_on_the_results": {"notes": ["What a shell has below the lowest energy that is counted, as in the 2s bands of N, O and F, is left out, so its count can be short. That limit may run through a band here, so the marks and centres of Si 3p may depend on it.", "The rest of the states lies in shells that aren't named, such as most elements' outer s, or in no orbital, as between the atoms. At the conduction-band bottom it is so large that the named shells are a poor description. Most metals' empty p shells aren't projected on, so their neighbours' counts and shares take in part of that weight.", "The remaining notes are on the crystal's structure and ground state.", "The crystal's relaxation moved far from the starting structure."]}, "run_times": {"this_property": ["Our DFT code, r²SCAN+U single point with density of states (20 atoms, 80 k-points, 891-point k-mesh for the density of states, spin-polarised): 1.8 min on 16 vCPUs (AMD EPYC)."]}}